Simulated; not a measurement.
{"formula": "MgSO4·5H2O", "space_group": "P-1", "property": "electric field gradients and quadrupole couplings", "method": {"name": "r²SCAN+rVV10", "program": "dft", "known_error": "In our tests on 74 crystals, 83 quadrupole couplings of various elements lay typically 10% from the measured ones, and within 25% four times in five, though small ones can be far off."}, "notes": ["The gradients are for atoms at rest. Vzz is the tensor's principal value of largest size. A coupling is the size of eQVzz/h, for the isotope's tabulated quadrupole moment Q (Stone, IAEA, INDC(NDS)-0833, 2021). A site's number counts its element's sites in the structure's order.", "Our tests had no ²H. Where water or a CH₃, NH₃ or NH₄ group turns, a measured coupling is an average, and can be far smaller.", "The remaining notes are on the crystal's structure and ground state.", "The gap in r²SCAN+rVV10 is typically 20 to 30% too narrow, by our tests."], "caution": "Some of these results are doubtful; see the notes after them.", "values": {"sites": {"Mg1": {"Vzz_1e21_V_per_m2": 0.94, "asymmetry": 0.46, "Vzz_axis": "at 81° to its shortest bond (to O)", "isotope": "25Mg", "quadrupole_coupling_size_MHz": 4.55, "highest_NQR_line_MHz": 1.31}, "Mg2": {"Vzz_1e21_V_per_m2": -0.77, "asymmetry": 0.79, "Vzz_axis": "at 15° to its shortest bond (to O)", "isotope": "25Mg", "quadrupole_coupling_size_MHz": 3.7, "highest_NQR_line_MHz": 1.01}, "H1": {"Vzz_1e21_V_per_m2": 3.16, "asymmetry": 0.13, "isotope": "2H", "quadrupole_coupling_size_MHz": 0.218, "highest_NQR_line_MHz": 0.171}, "H2": {"Vzz_1e21_V_per_m2": 3.59, "asymmetry": 0.13, "isotope": "2H", "quadrupole_coupling_size_MHz": 0.248, "highest_NQR_line_MHz": 0.194}, "H3": {"Vzz_1e21_V_per_m2": 3.9, "asymmetry": 0.13, "isotope": "2H", "quadrupole_coupling_size_MHz": 0.27, "highest_NQR_line_MHz": 0.211}, "H4": {"Vzz_1e21_V_per_m2": 3.2, "asymmetry": 0.11, "isotope": "2H", "quadrupole_coupling_size_MHz": 0.221, "highest_NQR_line_MHz": 0.172}, "H5": {"Vzz_1e21_V_per_m2": 3.47, "asymmetry": 0.11, "isotope": "2H", "quadrupole_coupling_size_MHz": 0.24, "highest_NQR_line_MHz": 0.187}, "H6": {"Vzz_1e21_V_per_m2": 3.31, "asymmetry": 0.1, "isotope": "2H", "quadrupole_coupling_size_MHz": 0.228, "highest_NQR_line_MHz": 0.177}, "H7": {"Vzz_1e21_V_per_m2": 3.67, "asymmetry": 0.12, "isotope": "2H", "quadrupole_coupling_size_MHz": 0.253, "highest_NQR_line_MHz": 0.198}, "H8": {"Vzz_1e21_V_per_m2": 3.82, "asymmetry": 0.12, "isotope": "2H", "quadrupole_coupling_size_MHz": 0.264, "highest_NQR_line_MHz": 0.206}, "H9": {"Vzz_1e21_V_per_m2": 3.65, "asymmetry": 0.12, "isotope": "2H", "quadrupole_coupling_size_MHz": 0.252, "highest_NQR_line_MHz": 0.197}, "H10": {"Vzz_1e21_V_per_m2": 3.61, "asymmetry": 0.13, "isotope": "2H", "quadrupole_coupling_size_MHz": 0.25, "highest_NQR_line_MHz": 0.195}, "S": {"Vzz_1e21_V_per_m2": 1.45, "asymmetry": 0.62, "isotope": "33S", "quadrupole_coupling_size_MHz": 2.44, "highest_NQR_line_MHz": 1.3}, "O1": {"Vzz_1e21_V_per_m2": -12.6, "asymmetry": 0.8, "isotope": "17O", "quadrupole_coupling_size_MHz": 7.77, "highest_NQR_line_MHz": 2.12}, "O2": {"Vzz_1e21_V_per_m2": -11.9, "asymmetry": 0.86, "isotope": "17O", "quadrupole_coupling_size_MHz": 7.36, "highest_NQR_line_MHz": 1.99}, "O3": {"Vzz_1e21_V_per_m2": -14.2, "asymmetry": 0.75, "isotope": "17O", "quadrupole_coupling_size_MHz": 8.76, "highest_NQR_line_MHz": 2.41}, "O4": {"Vzz_1e21_V_per_m2": -15.2, "asymmetry": 0.7, "isotope": "17O", "quadrupole_coupling_size_MHz": 9.4, "highest_NQR_line_MHz": 2.61}, "O5": {"Vzz_1e21_V_per_m2": 13.6, "asymmetry": 0.12, "isotope": "17O", "quadrupole_coupling_size_MHz": 8.43, "highest_NQR_line_MHz": 2.52}, "O6": {"Vzz_1e21_V_per_m2": 13.7, "asymmetry": 0.05, "isotope": "17O", "quadrupole_coupling_size_MHz": 8.46, "highest_NQR_line_MHz": 2.54}, "O7": {"Vzz_1e21_V_per_m2": 13.7, "asymmetry": 0.04, "isotope": "17O", "quadrupole_coupling_size_MHz": 8.48, "highest_NQR_line_MHz": 2.54}, "O8": {"Vzz_1e21_V_per_m2": -13.8, "asymmetry": 0.83, "isotope": "17O", "quadrupole_coupling_size_MHz": 8.52, "highest_NQR_line_MHz": 2.32}, "O9": {"Vzz_1e21_V_per_m2": 13.3, "asymmetry": 0.06, "isotope": "17O", "quadrupole_coupling_size_MHz": 8.25, "highest_NQR_line_MHz": 2.47}}}, "structure": {"cell": {"a": 5.488, "b": 6.603, "c": 10.523, "alpha": 69.03, "beta": 82.24, "gamma": 78.84}, "sites": [["Mg", "1a", 0, 0, 0], ["Mg", "1b", 0, 0, 0.5], ["H", "2i", -0.0207, 0.4082, 0.348], ["H", "2i", 0.1946, 0.249, 0.5799], ["H", "2i", 0.1574, 0.8182, 0.7942], ["H", "2i", 0.2177, 0.3186, 0.9841], ["H", "2i", 0.2931, 0.6208, 0.6383], ["H", "2i", 0.2618, 0.3068, 0.8351], ["H", "2i", 0.1712, 0.4849, 0.1277], ["H", "2i", 0.4306, 0.0779, 0.5831], ["H", "2i", 0.2553, 0.2335, 0.2054], ["H", "2i", 0.3766, 0.7587, 0.8859], ["S", "2i", 0.2848, 0.7705, 0.2808], ["O", "2i", 0.1251, 0.7042, 0.6402], ["O", "2i", 0.1385, 0.294, 0.9134], ["O", "2i", 0.2753, 0.1393, 0.5389], ["O", "2i", 0.2162, 0.8532, 0.8657], ["O", "2i", 0.0903, 0.6323, 0.3426], ["O", "2i", 0.2475, 0.9502, 0.3415], ["O", "2i", 0.2725, 0.8749, 0.1318], ["O", "2i", 0.2964, 0.3584, 0.1264], ["O", "2i", 0.4657, 0.3572, 0.6903]], "relaxed_in": "r²SCAN+rVV10", "starting_structure": "a calculated one from the Materials Project"}, "ground_state": {"method": "r²SCAN+rVV10", "program": "dft", "energy_above_hull_meV_per_atom": 12, "magnetic_order": "none"}, "notes_on_the_results": {"notes": ["Where the asymmetry is near 1, Vzz's sign and axis say little.", "The remaining notes are on the crystal's structure and ground state.", "The crystal's relaxation moved far from the starting structure.", "Another structure of this formula, a measured one (COD 9007552) in space group P-1 too but with its atoms arranged differently, lies 11 meV per atom below the crystal."]}, "run_times": {"this_property": ["r²SCAN+rVV10 single point with electric field gradients (42 atoms, 120 k-points): 21 s on 16 vCPUs (AMD EPYC)."]}}